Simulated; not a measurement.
{"formula": "Ac3As2Se", "space_group": "Immm", "property": "Bader charges", "method": {"name": "r²SCAN+rVV10, with Bader's analysis of the density", "program": "our DFT code", "known_error": "In our tests on over 100 crystals, our DFT code's and VASP's mean charges of an element differed by 0.01 e in the median, and by about 0.3 e at most, in perchlorates, where our DFT code's match a calculation with all the electrons."}, "notes": ["A Bader charge is not an oxidation state: in a salt it's usually smaller, and in an alloy it also counts how the atoms share the space.", "Our own script averages the atoms' charges, and gives any maximum of the density on a bond between two like atoms of a non-metal or metalloid to those atoms.", "Electrons between the atoms, as in an electride, count as an atom's unless the density has a maximum there.", "The values leave out spin–orbit coupling."], "values": {"mean_charges_e": {"Ac": 1.79, "As": -1.92, "Se": -1.51}, "mean_basin_volumes_Å3": {"Ac": 27.1, "As": 38.3, "Se": 36.1}}, "structure": {"cell": {"a": 4.509, "b": 6.365, "c": 13.529}, "sites": [["Ac", "2a", 0, 0, 0], ["Ac", "4i", 0, 0, 0.3284], ["As", "4j", 0.5, 0, 0.1654], ["Se", "2d", 0.5, 0, 0.5]], "relaxed_in": "r²SCAN+rVV10", "starting_structure": "a calculated one from the Alexandria database"}, "ground_state": {"method": "r²SCAN+rVV10", "program": "our DFT code", "energy_above_hull_meV_per_atom": 0, "magnetic_order": "none"}, "run_times": {"this_property": ["Our DFT code, r²SCAN+rVV10 single point with Bader charges (6 atoms, 480 k-points): 43 s on 4 vCPUs (Intel Xeon)."]}}